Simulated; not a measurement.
{"formula": "BaO", "space_group": "P6_3/mmc", "property": "spontaneous polarisation and its reversal", "method": {"name": "the symmetry of the structure as r²SCAN+rVV10 relaxed it, within 0.03 Å", "program": "dft", "known_error": "A shallow polar well can be lost in this method, as that of SbSI, a real ferroelectric, was in our tests."}, "notes": ["The remaining notes are on the crystal's structure and ground state.", "The gap in r²SCAN+rVV10 is typically 20 to 30% too narrow, by our tests."], "structure": {"cell": {"a": 4.519, "c": 5.552}, "sites": [["Ba", "2c", "1/3", "2/3", 0.25], ["O", "2d", "1/3", "2/3", 0.75]], "relaxed_in": "r²SCAN+rVV10", "starting_structure": "a calculated one from the Materials Project"}, "values": {"spontaneous_polarisation_μC_per_cm2": 0}, "ground_state": {"method": "r²SCAN+rVV10", "program": "dft", "energy_above_hull_meV_per_atom": 69, "magnetic_order": "none"}, "notes_on_the_results": {"notes": ["The polar starting structure relaxes into one that isn't polar, and so has nothing to reverse.", "The remaining notes are on the crystal's structure and ground state.", "The crystal's relaxation began in space group P6_3mc with 4 atoms in the primitive cell, and ended within 0.03 Å of the higher symmetry of space group P6_3/mmc.", "The crystal lies 69 meV per atom above another structure of this formula, a measured one (COD 9008599) in space group Fm-3m."]}}